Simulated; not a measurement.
{"formula": "CaLa2Mg9", "space_group": "R-3m", "property": "optical response and colour of a metal", "method": {"name": "r²SCAN", "program": "dft", "known_error": "In our tests on 21 metals, its reflectance near 633 nm missed the measured one by 4 percentage points in the median, but by 19 to 28 in copper, TiN and AuAl₂, and in an earlier test by 38 in VN."}, "notes": ["The spectrum is that of independent particles, without local fields or spin–orbit coupling. The free electrons' damping isn't calculated, but taken as 0.1 eV. The transitions between bands are smeared by 0.1 eV, and their lifetimes, which would smooth peaks and dips, are left out.", "A reflectance is a flat surface's at normal incidence, and the colour is that of its mirror reflection in daylight. They and ε are means over polarisations. The film is free-standing and has that mean ε, and the sunlight is AM1.5G. The sphere is far smaller than the wavelength, and a value for a range is a mean over photon energy. The dip is the lowest clear local minimum from 390 to 750 nm, and its place is only rough.", "r²SCAN misplaces the f levels of La, so the transitions from or to them are unreliable.", "The lowest plasmon is taken as the first energy at which ε₁ rises through zero with an ε₂ under 2, or under 5 if that zero is sharp. The strongest peak of energy loss can lie far higher. Over 8 eV ε₁ often grazes zero, so the plasmon can be many eV wide, and another zero could have counted. Its energy hasn't been tested against measurement."], "structure": {"cell": {"a": 6.158, "c": 30.2}, "sites": [["Ca", "3a", 0, 0, 0], ["La", "6c", 0, 0, 0.147], ["Mg", "3b", 0, 0, 0.5], ["Mg", "6c", 0, 0, 0.3343], ["Mg", "18h", 0.1658, 0.8342, 0.2504]], "relaxed_in": "r²SCAN", "starting_structure": "a calculated one from the Alexandria database"}, "values": {"unscreened_plasma_energy_of_free_electrons_eV": 3.11, "least_unscreened_plasma_energy_over_polarisations_eV": 3.04, "polarisation_of_plasmon_and_onset": "none, as they are those of the mean ε", "lowest_plasmon_eV": 10.4, "interband_onset_eV": null, "reflectance_percent": {"450 nm": 66, "550 nm": 67, "633 nm": 72, "650 nm": 72}, "permittivity_at_633_nm": {"ε1": -15, "ε2": 16}, "dip_in_reflectance": {"wavelength_nm": 520, "reflectance_percent": 63}, "interband_ε2": {"0.5 eV": 124, "0.75 eV": 60, "1 eV": 36, "1.25 eV": 27, "1.5 eV": 23, "2 eV": 14, "3 eV": 7.0, "5 eV": 2.7}, "plasmonic_quality_−ε1/ε2_at_633_nm": 0.94, "colour_CIELAB": {"L*": 86, "a*": 4, "b*": 1, "C*": 4}, "sunlight_absorbed_by_an_opaque_piece_percent": 29, "daylight_through_a_10_nm_film_percent": 30, "width_of_hyperbolic_range_eV": 0.0, "absorption_of_a_small_sphere_in_water_um2_per_um3": {"400 to 700 nm": 19, "700 to 1350 nm": 4.5}, "mean_interband_ε2_from_800_to_2500_nm": 46}, "ground_state": {"method": "r²SCAN", "program": "dft", "energy_above_hull_meV_per_atom": 54, "magnetic_order": "none"}, "notes_on_the_results": {"notes": ["The free electrons' plasma energy is 3.11 eV (3.1 across c and 3.0 along c). With the transitions between bands, the lowest plasmon lies at 10.40 eV, where the mean ε₁ rises through zero and ε₂, with the free electrons' part, is 0.14.", "The mean ε₂ of the transitions between bands is already over 1 at 0.3 eV, the lowest energy that is looked at, so no onset is given. A clear window, in which it stays under 1 just above the plasmon, is looked for only where the plasmon lies under 5 eV.", "At 633 nm, depending on the polarisation, it reflects 70% across c and 75% along c, a contrast of 5 points.", "The absorption of a small sphere of it in water has no strong, clear peak between 0.5 and 5 eV, but rises to 199 μm² per μm³ by 5 eV. The sphere's plasmon needs ε₁ near −3.5 and a small ε₂."]}, "run_times": {"this_property": ["r²SCAN single point with independent-particle optics (12 atoms, 196 k-points, 184 bands, k·p interpolation between the k-points): 1.8 min on 4 vCPUs (AMD EPYC)."]}}